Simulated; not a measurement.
{"formula": "Sr2Mg2Cu", "space_group": "C2/c", "property": "orbital make-up of the electronic states", "method": {"name": "r²SCAN, with Löwdin's projections of the states", "program": "our DFT code", "known_error": "In our tests on 61 crystals, our DFT code and VASP agreed within 0.05 eV on a centre and 1 point on a share nine times in ten, but another choice of orbitals often changes a share by 10 to 60% of itself, and typically moves a centre by 0.1 eV, or by 0.3 for an early metal's d and 0.7 for a metal's p."}, "notes": ["Our DFT code projects the states on free atoms' orbitals, made orthogonal by Löwdin's method, and our own script averages over energy, so counts and shares are approximate.", "A shell's centre is the mean energy of the middle 80% of its filled states, over all its element's atoms, and its marks are the means around their 10% and 90% points. Its count includes its share of the bonds, so a formally empty shell has one too.", "Energies are from the Fermi level, and states are counted down to −12 eV. A shell may have gaps between its marks, so its centre is a mean and needn't be a level. Weight in a distant band can pull a mark far out, and the centre too.", "Densities of states are of both spins, and are converged to about 5%, except beside narrow peaks and in dips. Those at the Fermi level are averaged over about 0.1 eV, so beside a steep edge they take in its tail.", "The empty d shell of Sr is projected on for the shares, and not for the counts.", "The d shell of Sr is wide enough to take in part of the neighbours' states, so its weight at the Fermi level can be too high."], "caution": "Some of these results are doubtful; see the notes after them.", "values": {"filled_shells": {"Cu 3d": {"electrons_per_atom": 9.9, "centre_eV": -2.77, "lower_mark_eV": -3.0, "upper_mark_eV": -2.5}}, "states_at_the_fermi_level_per_eV_per_atom": 0.69, "mean_states_per_eV_per_atom_in_ranges_from_the_fermi_level": {"−1.5 to 0 eV": 0.52, "−0.3 to 0 eV": 0.66, "0 to 0.3 eV": 0.72, "0 to 1.5 eV": 0.74}, "shares_at_the_fermi_level_percent": {"Sr 4d": 56, "Cu 3d": 2, "the rest": 43}, "states_at_the_fermi_level_per_eV_per_atom_of_its_element": {"Sr 4d": 0.96, "Cu 3d": 0.062}}, "structure": {"cell": {"a": 12.15, "b": 6.908, "c": 7.659, "beta": 108.24}, "sites": [["Sr", "8f", 0.156, 0.085, 0.1363], ["Mg", "8f", 0.0941, 0.3982, 0.4622], ["Cu", "4e", 0, 0.7072, 0.25]], "relaxed_in": "r²SCAN", "starting_structure": "a calculated one from the Alexandria database"}, "ground_state": {"method": "r²SCAN", "program": "our DFT code", "energy_above_hull_meV_per_atom": 102, "magnetic_order": "none"}, "notes_on_the_results": {"notes": ["Within 1.5 eV of the Fermi level the density of states, per eV and atom and averaged over about 0.1 eV, is highest (0.87) at +1.10 eV. Within 1.5 eV of the Fermi level it is lowest (0.41) at −1.05 eV.", "The rest of the states lies in shells that aren't named, such as most elements' outer s, or in no orbital, as between the atoms. At the Fermi level it is so large that the named shells are a poor description. Most metals' empty p shells aren't projected on, so their neighbours' counts and shares take in part of that weight."]}, "run_times": {"this_property": ["Our DFT code, r²SCAN single point with density of states, 2 runs (10 atoms, 180 k-points, 1,296-point k-mesh for the density of states): 37 to 44 s each on 16 vCPUs (AMD EPYC).", "Of these, the runs added for the analysis of the shells (methods run: r²SCAN) used 9.9 vCPU-minutes.", "Of these, the runs added for the analysis of the Fermi level (methods run: r²SCAN) used 12 vCPU-minutes.", "A calculation may also rest on runs that weren't added for it."]}}